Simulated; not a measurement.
{"formula": "Sc4Ir2Pt", "space_group": "R-3m", "property": "orbital make-up of the electronic states", "method": {"name": "r²SCAN, with Löwdin's projections of the states", "program": "our DFT code", "known_error": "In our tests on 61 crystals, our DFT code and VASP agreed within 0.05 eV on a centre and 1 point on a share nine times in ten, but another choice of orbitals often changes a share by 10 to 60% of itself, and typically moves a centre by 0.1 eV, or by 0.3 for an early metal's d and 0.7 for a metal's p."}, "notes": ["Our DFT code projects the states on free atoms' orbitals, made orthogonal by Löwdin's method, and our own script averages over energy, so counts and shares are approximate.", "A shell's centre is the mean energy of the middle 80% of its filled states, over all its element's atoms, and its marks are the means around their 10% and 90% points. Its count includes its share of the bonds, so a formally empty shell has one too.", "Energies are from the Fermi level, and states are counted down to −12 eV, or −17 for Sc 3d. A shell may have gaps between its marks, so its centre is a mean and needn't be a level. Weight in a distant band can pull a mark far out, and the centre too.", "Densities of states are of both spins, and are converged to about 5%, except beside narrow peaks and in dips. Those at the Fermi level are averaged over about 0.1 eV, so beside a steep edge they take in its tail.", "The rest of the states lies in shells that aren't named, such as most elements' outer s, or in no orbital, as between the atoms. Most metals' empty p shells aren't projected on, so their neighbours' counts and shares take in part of that weight.", "The d shell of Sc is wide enough to take in part of the neighbours' states, so its weight in the filled states and at the Fermi level can be too high.", "These states are calculated without spin–orbit coupling, which would split Ir 5d and Pt 5d."], "values": {"filled_shells": {"Sc 3d": {"electrons_per_atom": 1.8, "centre_eV": -2.36, "lower_mark_eV": -4.7, "upper_mark_eV": -0.3}, "Ir 5d": {"electrons_per_atom": 8.2, "centre_eV": -2.76, "lower_mark_eV": -4.1, "upper_mark_eV": -1.8}, "Pt 5d": {"electrons_per_atom": 9.0, "centre_eV": -3.87, "lower_mark_eV": -4.9, "upper_mark_eV": -2.1}}, "states_at_the_fermi_level_per_eV_per_atom": 0.5, "mean_states_per_eV_per_atom_in_ranges_from_the_fermi_level": {"−1.5 to 0 eV": 0.42, "−0.3 to 0 eV": 0.59, "0 to 0.3 eV": 0.45, "0 to 1.5 eV": 0.6}, "shares_at_the_fermi_level_percent": {"Sc 3d": 56, "Ir 5d": 7, "Pt 5d": 1, "the rest": 35}, "states_at_the_fermi_level_per_eV_per_atom_of_its_element": {"Sc 3d": 0.49, "Ir 5d": 0.13, "Pt 5d": 0.052}}, "structure": {"cell": {"a": 4.537, "c": 22.143}, "sites": [["Sc", "6c", 0, 0, 0.1281], ["Sc", "6c", 0, 0, 0.3795], ["Ir", "6c", 0, 0, 0.2513], ["Pt", "3a", 0, 0, 0]], "relaxed_in": "r²SCAN", "starting_structure": "a calculated one from the Alexandria database"}, "ground_state": {"method": "r²SCAN", "program": "our DFT code", "energy_above_hull_meV_per_atom": 8, "magnetic_order": "none"}, "notes_on_the_results": {"notes": ["Within 1.5 eV of the Fermi level the density of states, per eV and atom and averaged over about 0.1 eV, is highest (1.43) at the upper end of that range. Within 1.5 eV of the Fermi level it is lowest (0.26) at −0.65 eV."]}, "run_times": {"this_property": ["Our DFT code, r²SCAN single point with density of states (7 atoms, 9×9×9 k-mesh, 17×17×17 k-mesh for the density of states): 19 s on 16 vCPUs (AMD EPYC)."]}}